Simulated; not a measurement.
{"formula": "Ca3PbTe4", "space_group": "Cmmm", "property": "refractive index and optical absorption", "method": {"name": "r²SCAN+rVV10 by independent particles, moved to HSE06's gap, without excitons, local fields, phonons or spin–orbit coupling", "program": "dft", "known_error": "In our tests on 54 crystals with direct gaps over 1.2 eV, it missed the refractive index measured below the gap by 3% on average, while Abbe numbers were about a quarter too high, and absorption near the edge was often only half the measured."}, "notes": ["If p, d or f levels of Pb and Te form a band edge, spin–orbit coupling mixes them, which can brighten a weak or forbidden transition, though not one that parity forbids, and can shrink the spread between polarisations.", "The onsets share the error of HSE06's gap. In our tests on 56 compounds of Tl, Pb or Bi, HSE06 without spin–orbit coupling missed the measured gap by 0.5 eV on average, and was usually too wide.", "The remaining notes are on the crystal's structure and ground state.", "The gap in r²SCAN+rVV10 is typically 20 to 30% too narrow, by our tests.", "With spin–orbit coupling a gap in r²SCAN+rVV10 is usually too narrow, so it needn't be nearer the real one than the gap without."], "caution": "Some of these results are doubtful; see the notes after them.", "structure": {"cell": {"a": 9.059, "b": 12.796, "c": 4.516}, "sites": [["Ca", "2a", 0, 0, 0], ["Ca", "4f", 0.25, 0.25, 0.5], ["Pb", "2b", 0.5, 0, 0], ["Te", "4h", 0.2447, 0, 0.5], ["Te", "4i", 0, 0.2476, 0]], "relaxed_in": "r²SCAN+rVV10", "starting_structure": "a calculated one from the Alexandria database"}, "values": {"refractive_index_at_long_wavelengths": 2.72, "electronic_permittivity": 7.43, "refractive_index_at_589_nm": 3.01, "refractive_index_at_589_nm_by_polarisation": {"along a": 3.01, "along b": 2.98, "along c": 3.03}, "birefringence_at_long_wavelengths": 0.022, "birefringence_at_589_nm": 0.05, "abbe_number": 7.6, "onset_of_direct_absorption_at_1_per_μm_eV": 3.01, "onset_above_band_gap_eV": 0.32, "onset_of_direct_absorption_at_10_per_μm_eV": 3.32, "direct_absorption_at_589_nm_per_μm": 0, "efficiency_of_an_ideal_solar_cell_0.5_μm_thick_by_direct_absorption_percent": 4.5}, "ground_state": {"method": "r²SCAN+rVV10", "program": "dft", "energy_above_hull_meV_per_atom": 16, "magnetic_order": "none"}, "notes_on_the_results": {"notes": ["Every transition is moved up by 0.40 eV, which makes the least direct gap 2.79 eV, as in HSE06. The band gap in HSE06 is 2.69 eV, and without phonons nothing is absorbed between the two.", "The transition across r²SCAN+rVV10's least direct gap, at Γ, is weak: its Kane energy 2|p|²/m is 0.29 eV, as a mean over polarisations (0.00 along a, 0.00 along b and 0.88 along c). The first transition at that point whose mean Kane energy is 1 eV or more lies 1.30 eV higher.", "Some polarisation reaches 1 per μm at 2.95 eV, and at 3.28 eV all of them do, a spread of 0.33 eV. By axis, it is first reached at 2.95 eV along a, 3.28 eV along b and 3.10 eV along c.", "Up to 10 eV, the mean ε₂, smoothed by 0.1 eV, has a peak of 21 at 4.4 eV.", "Sunlight (AM1.5G) offers 4.1 mA/cm² above the band gap of 2.69 eV, of which a film 500 nm thick on a mirror, with no reflection at its front, absorbs 2.1 by direct transitions. With only the radiative loss of a perfect absorber with that gap, a film's efficiency would be 4.5%.", "Spin–orbit coupling, which is left out, narrows the least direct gap by 0.56 eV, and may move the onsets by as much. The Abbe number would be lower, with the edge so near to blue light. A solar cell's efficiency could be far from this one."]}, "run_times": {"this_property": ["HSE06 single point with band energies (8 atoms, 45 k-points, bands at 7 k-points): 25 s on 16 vCPUs (Intel Xeon).", "r²SCAN+rVV10 single point with independent-particle optics (8 atoms, 54 k-points, 115 bands, k·p interpolation between the k-points): 84 s on 4 vCPUs (Intel Xeon).", "r²SCAN+rVV10 single point with independent-particle optics (8 atoms, 54 k-points, 1 k-point for the optics, 32 empty bands): 22 s on 4 vCPUs (Intel Xeon).", "Together these used 14 vCPU-minutes."]}}